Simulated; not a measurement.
{"formula": "InVO4", "space_group": "Cmcm", "property": "formation and cohesive energy", "units": {"formation energy": "eV per atom", "cohesive energy": "eV per atom"}, "notes": ["The measured volume is a single paper's, mostly at room temperature, and other papers' can differ from it by 1 or 2%.", "These energies are for 0 K, without zero-point motion, and without spin–orbit coupling unless their method names it.", "The starting structure is a measured one from the Crystallography Open Database, with 12 atoms in the primitive cell.", "The ground states with a U are in PBE+U (U = 2.4 eV on V).", "A method without structure_from relaxed the crystal itself. Its time sums all of its runs on this crystal, with any search of magnetic orders. A method with structure_from starts from that ground state, whose runs its time leaves out, and so does one with relaxed_again_from, which then relaxes the crystal by its own method. Runs on elements and free atoms, which many crystals share, are mostly left out too. Machines differ, so like runs' times can differ severalfold. K-points are counted before symmetry."], "calculated": {"the local density approximation": [{"method": "LDA", "program": "our DFT code", "notes": ["Its PAW files were made for PBE, and in tests two programs' LDA formation energies typically differed by 0.01 eV per atom, and by 0.02 in oxides."], "values": {"formation energy": -2.31}, "vCPU_hours": 0.096, "longest_run": "Our DFT code, LDA relaxation (12 atoms, 60 k-points, 6 steps): 40 s on 4 vCPUs (Intel Xeon)"}], "GGAs": [{"method": "BLYP", "program": "our DFT code", "values": {"formation energy": -2.156}, "vCPU_hours": 0.088, "longest_run": "Our DFT code, BLYP relaxation (12 atoms, 60 k-points, 7 steps): 29 s on 4 vCPUs (Intel Xeon)"}, {"method": "PBE", "program": "VASP 6.6.1", "values": {"formation energy": -2.056}}, {"method": "PBE", "program": "our DFT code", "values": {"formation energy": -2.053}, "vCPU_hours": 0.079, "longest_run": "Our DFT code, PBE relaxation (12 atoms, 60 k-points, 7 steps): 29 s on 4 vCPUs (Intel Xeon)"}, {"method": "PBEsol", "program": "our DFT code", "values": {"formation energy": -2.093}, "vCPU_hours": 0.1, "longest_run": "Our DFT code, PBEsol relaxation (12 atoms, 60 k-points, 6 steps): 41 s on 4 vCPUs (Intel Xeon)"}, {"method": "PBEsol", "program": "VASP 6.6.1", "values": {"formation energy": -2.101}}, {"method": "revPBE", "program": "our DFT code", "values": {"formation energy": -1.935}, "vCPU_hours": 0.082, "longest_run": "Our DFT code, revPBE relaxation (12 atoms, 60 k-points, 8 steps): 32 s on 4 vCPUs (Intel Xeon)"}, {"method": "RPBE", "program": "our DFT code", "values": {"formation energy": -1.937}, "vCPU_hours": 0.12, "longest_run": "Our DFT code, RPBE relaxation (12 atoms, 60 k-points, 7 steps): 51 s on 4 vCPUs (Intel Xeon)"}], "GGAs with dispersion forces": [{"method": "BEEF-vdW", "program": "VASP 6.6.1", "values": {"formation energy": -2.068}}, {"method": "optB86b-vdW", "program": "VASP 6.6.1", "values": {"formation energy": -2.182}}, {"method": "optB88-vdW", "program": "VASP 6.6.1", "values": {"formation energy": -2.252}}, {"method": "PBE+D3", "program": "our DFT code", "values": {"formation energy": -2.047}, "vCPU_hours": 0.073, "longest_run": "Our DFT code, PBE+D3 relaxation (12 atoms, 60 k-points, 7 steps): 28 s on 4 vCPUs (Intel Xeon)"}, {"method": "rev-vdW-DF2", "program": "VASP 6.6.1", "values": {"formation energy": -2.17}}, {"method": "revPBE+D3", "program": "our DFT code", "values": {"formation energy": -1.929}, "vCPU_hours": 0.057, "longest_run": "Our DFT code, revPBE+D3 relaxation (12 atoms, 60 k-points, 7 steps): 14 s on 4 vCPUs (AMD EPYC)"}, {"method": "rVV10", "program": "VASP 6.6.1", "values": {"formation energy": -2.2}}, {"method": "vdW-DF-cx", "program": "VASP 6.6.1", "values": {"formation energy": -2.121}}, {"method": "vdW-DF2", "program": "VASP 6.6.1", "values": {"formation energy": -2.302}}, {"method": "vdW-DF3-opt2", "program": "VASP 6.6.1", "values": {"formation energy": -2.2}}], "meta-GGAs": [{"method": "LAK", "program": "VASP 6.6.1", "values": {"formation energy": -2.377}, "notes_on_the_results": {"notes": ["Its formation energy is from tetragonal In (space group I4/mmm), bcc V (space group Im-3m, antiferromagnetic in LAK, unlike the real metal) and O₂ molecules."]}}, {"method": "MS2", "program": "VASP 6.6.1", "values": {"formation energy": -2.078}}, {"method": "revTPSS", "program": "VASP 6.6.1", "notes": ["In our tests this functional took one or more elements, which it isn't run on, to energies that seem too low by over 0.1 eV per atom. A compound could do the same."], "values": {"formation energy": -2.024}}, {"method": "r²SCAN", "program": "our DFT code", "values": {"formation energy": -2.281, "cohesive energy": 5.35}, "vCPU_hours": 0.057, "longest_run": "Our DFT code, r²SCAN single point with band energies (12 atoms, 60 k-points, bands at 79 k-points): 14 s on 4 vCPUs (Intel Xeon Platinum 8375C)"}, {"method": "r²SCAN", "program": "VASP 6.6.1", "values": {"formation energy": -2.29, "cohesive energy": 5.33}}, {"method": "r²SCAN", "program": "ABINIT 10.8.3", "notes": ["With this program's PAW files, the formation energies of some oxides, nitrides and fluorides lay 0.04 to 0.07 eV per atom from another program's in tests."], "values": {"formation energy": -2.251}}, {"method": "r²SCAN+D3", "program": "our DFT code", "values": {"formation energy": -2.282}, "vCPU_hours": 0.12, "longest_run": "Our DFT code, r²SCAN+D3 single point (12 atoms, 60 k-points, spin-polarised): 26 s on 4 vCPUs (Intel Xeon)"}, {"method": "r²SCAN+D4", "program": "our DFT code", "values": {"formation energy": -2.318}, "vCPU_hours": 0.16, "longest_run": "Our DFT code, r²SCAN+D4 relaxation (12 atoms, 60 k-points, 8 steps): 49 s on 4 vCPUs (Intel Xeon)"}, {"method": "r²SCAN+rVV10", "program": "our DFT code", "values": {"formation energy": -2.313, "cohesive energy": 5.48}, "vCPU_hours": 0.17, "longest_run": "Our DFT code, r²SCAN+rVV10 single point (12 atoms, 60 k-points, spin-polarised): 58 s on 4 vCPUs (Intel Xeon)"}, {"method": "SCAN", "program": "VASP 6.6.1", "values": {"formation energy": -2.293}, "notes_on_the_results": {"notes": ["Its formation energy is from tetragonal In (space group I4/mmm), bcc V (space group Im-3m, ferromagnetic in SCAN, unlike the real metal) and O₂ molecules."]}}], "functionals with a Hubbard U": [{"method": "PBE+U", "program": "our DFT code", "is_fitted_to_such_measurements": true, "notes": ["The reference energies of O₂, F₂, Cl₂ and each metal with a U, and most values of U, were fitted to measured formation enthalpies, which may have included this crystal's."], "values": {"formation energy": -2.203}, "vCPU_hours": 0.17, "longest_run": "Our DFT code, PBE+U relaxation (12 atoms, 60 k-points, 7 steps): 63 s on 4 vCPUs (Intel Xeon)"}], "hybrid functionals": [{"method": "B3LYP", "program": "our DFT code", "values": {}, "vCPU_hours": 0.28, "longest_run": "Our DFT code, B3LYP relaxation (12 atoms, 3×3×3 k-mesh, 6 steps): 32 s on 16 vCPUs (AMD EPYC)"}, {"method": "HSE06", "program": "our DFT code", "values": {"formation energy": -2.126}, "vCPU_hours": 0.27, "longest_run": "Our DFT code, r²SCAN single point with band energies (12 atoms, 60 k-points, bands at 80 k-points): 42 s on 4 vCPUs (Intel Xeon)", "notes_on_the_results": {"notes": ["Its formation energy is from tetragonal In (space group I4/mmm), bcc V (space group Im-3m, ferromagnetic in the lowest state that our search found in HSE06, unlike the real metal; the moments lower it by about 35 meV per atom) and O₂ molecules."]}}, {"method": "HSE06+D3", "program": "our DFT code", "values": {"formation energy": -2.088}, "vCPU_hours": 0.5, "longest_run": "Our DFT code, r²SCAN+rVV10 single point (12 atoms, 60 k-points, spin-polarised): 58 s on 4 vCPUs (Intel Xeon)", "notes_on_the_results": {"notes": ["Its formation energy is from fcc In (space group Fm-3m, not its usual form), bcc V (space group Im-3m, ferromagnetic in the lowest state that our search found in HSE06+D3, unlike the real metal; the moments lower it by about 35 meV per atom) and O₂ molecules."]}}, {"method": "HSEsol", "program": "our DFT code", "values": {"formation energy": -2.173}, "vCPU_hours": 0.76, "longest_run": "Our DFT code, HSEsol relaxation (12 atoms, 3×3×3 k-mesh, 5 steps): 2.1 min on 16 vCPUs (AMD EPYC)", "notes_on_the_results": {"notes": ["Its formation energy is from tetragonal In (space group I4/mmm), bcc V (space group Im-3m, ferromagnetic in the lowest state that our search found in HSEsol, unlike the real metal) and O₂ molecules."]}}, {"method": "PBE0", "program": "our DFT code", "values": {}, "vCPU_hours": 0.24, "longest_run": "Our DFT code, PBE0 relaxation (12 atoms, 3×3×3 k-mesh, 7 steps): 20 s on 16 vCPUs (AMD EPYC)"}, {"method": "r²SCAN0", "program": "our DFT code", "values": {}, "vCPU_hours": 0.31, "longest_run": "Our DFT code, r²SCAN single point with band energies (12 atoms, 60 k-points, bands at 79 k-points): 41 s on 4 vCPUs (Intel Xeon)"}, {"method": "r²SCANh", "program": "our DFT code", "values": {}, "vCPU_hours": 0.27, "longest_run": "Our DFT code, r²SCANh relaxation (12 atoms, 3×3×3 k-mesh, 6 steps): 30 s on 16 vCPUs (AMD EPYC)"}]}, "without_a_value": [{"methods": ["AM05 in VASP"], "why": "It ran, and gave no value of this that we count. Its report says: Elemental O couldn't be calculated in AM05, so there is no formation energy."}, {"methods": ["r²SCAN-L in VASP"], "why": "Our set-up doesn't run it."}, {"methods": ["OFR2 in VASP"], "why": "Our set-up doesn't run it."}], "notes_on_the_results": {"notes_on_several_methods": [{"methods": ["PBE+D3", "revPBE+D3", "rVV10", "r²SCAN+D3", "r²SCAN+D4"], "note": "Its formation energy is from fcc In (space group Fm-3m, not its usual form), bcc V (space group Im-3m) and O₂ molecules."}]}}